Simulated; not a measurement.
{"formula": "C5H4ClN3O2", "space_group": "Pnma", "property": "band gap", "method": {"name": "HSE06, without phonons or spin–orbit coupling, but for the values that name the coupling", "program": "dft", "known_error": ""}, "notes": ["HSE06's band edges were sought on its k-mesh, at points where the ground state's bands lie at or near their edges, and where its own levels pointed to a narrower gap. So a place that symmetry doesn't fix is usually taken from those bands, and is only rough.", "Coordinates of k are in the reciprocal axes of the conventional cell."], "values": {"band_gap_eV": 3.39, "gap_type": "indirect", "valence_top_at": "zone-boundary point k = (0.5, 0, 0.5)", "conduction_bottom_at": "zone-boundary point k = (0, 0.5, 0)", "least_direct_gap_eV": 3.52, "least_direct_gap_at": "near k = (0, 0.28, 0.44)", "band_gap_with_spin_orbit_eV": 3.39}, "structure": {"cell": {"a": 14.422, "b": 5.954, "c": 7.21}, "sites": [["C", "4c", 0.074, 0.25, 0.0591], ["C", "4c", 0.0918, 0.25, 0.8731], ["C", "4c", 0.1493, 0.25, 0.1848], ["C", "4c", 0.2387, 0.25, 0.1009], ["C", "4c", 0.2468, 0.25, 0.9076], ["H", "4c", 0.0037, 0.25, 0.1116], ["H", "4c", 0.0651, 0.25, 0.4082], ["H", "4c", 0.1821, 0.25, 0.4633], ["H", "4c", 0.3153, 0.25, 0.8464], ["O", "4c", 0.3159, 0.25, 0.3795], ["O", "4c", 0.397, 0.25, 0.1269], ["N", "4c", 0.1318, 0.25, 0.3658], ["N", "4c", 0.1755, 0.25, 0.7922], ["N", "4c", 0.3217, 0.25, 0.2083], ["Cl", "4c", -0.0023, 0.25, 0.7233]], "relaxed_in": "r²SCAN+rVV10", "starting_structure": "a measured one from the Crystallography Open Database"}, "ground_state": {"method": "r²SCAN+rVV10", "program": "dft", "energy_above_hull_meV_per_atom": 429, "band_gap_eV": 2.57, "magnetic_order": "none"}, "notes_on_the_results": {"notes": ["Spin–orbit coupling doesn't change the gap in r²SCAN on this structure, and so is taken not to change HSE06's.", "The remaining notes are on the crystal's structure and ground state.", "Its volume ends 7% smaller than in the measured structure from which it began. The calculation leaves out thermal and zero-point expansion."]}, "run_times": {"this_property": ["HSE06 single point with band energies (60 atoms, 18 k-points, bands at 7 k-points): 49 s on 32 vCPUs (Intel Xeon).", "r²SCAN single point (60 atoms, 18 k-points): 27 s on 4 vCPUs (AMD EPYC).", "r²SCAN single point (60 atoms, 60 k-points): 13 s on 16 vCPUs (AMD EPYC).", "r²SCAN single point with band energies, 3 runs (60 atoms, 18 k-points): from 9 s (bands at 10 k-points) to 18 s (bands at 37 k-points) on 16 vCPUs (AMD EPYC), summing to 41 s.", "r²SCAN+SOC single point with band energies (60 atoms, 18 k-points, with a search for the band edges over many further k-points): 32 s on 16 vCPUs (AMD EPYC).", "Together these used 51 vCPU-minutes.", "Of these, the runs added for a study of the band edges with spin–orbit coupling (methods run: r²SCAN, r²SCAN+SOC) used 25 vCPU-minutes.", "A calculation may also rest on runs that weren't added for it."]}}